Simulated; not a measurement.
{"formula": "Cu2Ga2Te3S", "space_group": "C2", "property": "point defect", "of": {"defect": "S vacancy"}, "method": {"name": "r²SCAN+rVV10 supercell at one k-point, searched from several starting structures in PBEsol, corrected for its size, and set against HSE06's band edges", "program": "VASP 6.6.1, with our DFT code for the band edges and the permittivity, and pydefect 0.10.1 for the correction", "known_error": "Seven anion vacancies' levels were 0.6 eV from measured ones on average; formation energies were 0.5 eV off for Schottky and Frenkel pairs, nearly all in halides, and a like calculation of neutral oxygen vacancies was 0.8 eV off."}, "notes": ["Charges from +2 to −2 were calculated, in a supercell of 48 atoms whose images lie 10.9 Å apart. There, at one mean-value k-point, away from Γ, VASP relaxed eleven defect structures with PBEsol, and then, with r²SCAN+rVV10, the best at each charge that the defect held. A relaxation stops, often at its first step in the second functional, once it is predicted to gain under 4 meV more in the first or 8 meV in the second, and that gain is counted. One that runs out of steps may have up to 50 meV left. The size correction (after Kumagai and Oba) uses a static permittivity of 12.4 to 13.4 by axis.", "The remaining notes are on the crystal's structure and ground state.", "r²SCAN+rVV10 puts Cu's and Ag's filled d levels too high, so such a compound's gap is typically 0.6 to 1.1 eV too narrow, and can close."], "caution": "Some of these results are doubtful; see the notes after them.", "values": {"host_band_gap_eV": 1.48, "stable_charges": [0, -1, -2], "further_charges_may_be_stable": true, "transition_levels": [{"charges": "0/-1", "above_valence_band_eV": null, "below_conduction_band_eV": null}, {"charges": "-1/-2", "above_valence_band_eV": null, "below_conduction_band_eV": null}], "formation_energy_with_fermi_level_at_valence_band_top_eV": {"0": null, "-1": null, "-2": 3.45}, "formation_energy_with_fermi_level_in_mid_gap_eV": null, "growth_for_these_energies": {"favours_the_defect": "most", "chemical_potentials_from_elements_at_0_K_eV": {"S": -1.22}, "in_equilibrium_with": ["the phases into which the crystal would decompose, in its place", "solid CuGaS₂ from the Materials Project", "solid CuGaTe₂ from the Materials Project", "solid Cu₃Ga from the Materials Project", "solid GaTe from the Materials Project"]}, "opposite_growth": {"chemical_potentials_from_elements_at_0_K_eV": {"S": -0.79}, "in_equilibrium_with": ["the phases into which the crystal would decompose, in its place", "elemental Te", "solid CuGaS₂ from the Materials Project", "solid CuGaTe₂ from the Materials Project"], "adds_to_formation_energy_eV": 0.43}, "unpaired_electrons": {"0": 0, "-1": 1, "-2": 0}}, "structure": {"cell": {"a": 12.885, "b": 5.837, "c": 5.816, "beta": 116.17}, "sites": [["Cu", "4c", 0.113, 0, 0.8357], ["Ga", "4c", 0.1194, 0.4545, 0.3866], ["Te", "2a", 0, 0.7312, 0], ["Te", "4c", 0.2495, 0.7221, 0.7656], ["S", "2b", 0, 0.2252, 0.5]], "relaxed_in": "r²SCAN+rVV10", "starting_structure": "a calculated one, made by putting other elements into a structure from the Materials Project or the Crystallography Open Database and relaxing it with the learned potential PET-OMat"}, "ground_state": {"method": "r²SCAN+rVV10", "program": "our DFT code", "energy_above_hull_meV_per_atom": 29, "magnetic_order": "none"}, "notes_on_the_results": {"notes": ["Aligned by the mean electrostatic potential, HSE06's valence-band top lies 0.46 eV below r²SCAN+rVV10's, and its conduction-band bottom 0.20 eV above r²SCAN+rVV10's, whose gap is 0.81 eV with the supercell's settings. These values leave out spin–orbit coupling, which narrows the ground state's gap by 0.09 eV. Unless it is said below, a deep level stays put while those edges move, so its depth changes by that edge's shift.", "At a charge of 0 the hole has a wide orbital made of the band's own states, so that hole's energy is counted from the valence-band top, and moves with it from r²SCAN to HSE06. It isn't clear whether one of its orbitals shifts with a band edge from r²SCAN to HSE06, which leaves its acceptor level (between 0.00 and 0.93 eV above the valence-band top), its formation energy and its level (−1/−2) unsettled.", "At a charge of 0, its 2 nearest Cu (at first 2.27 Å away) move about 0.7 Å inwards, and its 2 nearest Ga (at first 2.34 Å away) move about 0.55 Å inwards. At a charge of −1, with one unpaired electron and 49% of the atoms' spin on two Ga, two Te and two Cu, its 2 nearest Cu (at first 2.27 Å away) move about 0.75 Å inwards, and its 2 nearest Ga (at first 2.34 Å away) move about 0.5 Å inwards. At a charge of −2, its 2 nearest Cu (at first 2.27 Å away) move about 0.8 Å inwards, and its 2 nearest Ga (at first 2.34 Å away) move about 0.5 Å inwards.", "These energies put the crystal 29 meV per atom above its competing phases of other formulas, which is within the functional's error, so it is taken as level with them, which narrows the chemical potentials' range or fixes them.", "At a charge of −2 the defect can capture a hole from the valence-band top, which frees 1.18 eV. Its luminescence isn't settled, since its level (−1/−2) turns on whether one of its orbitals moves with a band edge, which is in doubt, so these numbers are only for information. The atoms then move, by 2.6 amu^½ Å in mass-weighted distance, and give 0.08 eV to phonons, so the emission peaks at 1.10 eV. Of that relaxation, 0.02 eV is the correction for the cell's size, mostly for the ions' polarisation beyond it. The motion and its forces are only those within the cell. They relax too little within the cell for the phonons' energy to be told from noise, but by a classical estimate the band is 0.16 eV wide at half its height at 300 K. As it came, that energy is 15 meV, for a Huang–Rhys factor of 5.5, which is only for information. The two states' parabolas cross 3.6 eV up, which is the classical barrier to capture without light. Any error in HSE06's gap passes into these energies.", "These numbers aren't settled, and are only for information. With the Fermi level at the valence-band top, the formation energy came out at 2.27 eV at a charge of 0 and 2.27 eV at −1. Counted from the valence-band top, the runs put the level (0/−1) at 0.01 eV and the level (−1/−2) at 1.18 eV. In mid-gap the formation energy came out at 1.53 eV."]}, "run_times": {"this_property": ["Our DFT code, r²SCAN single point, 2 runs (8 atoms): 10 s (48 k-points) and 20 s (200 k-points) on 4 vCPUs (AMD EPYC).", "Our DFT code, r²SCAN single point with band energies, 2 runs (8 atoms): 8 s (5×5×5 k-mesh, bands at 4 k-points) and 17 s (135 k-points, bands at 179 k-points) on 16 vCPUs.", "Our DFT code, r²SCAN single point with band energies (8 atoms, 135 k-points, bands at 5 k-points): 18 s on 4 vCPUs (AMD EPYC).", "Our DFT code, HSE06 single point with band energies (8 atoms, 75 k-points, bands at 2 k-points): 91 s on 16 vCPUs (AMD EPYC).", "Our DFT code, r²SCAN DFPT Γ-point phonons, permittivity and Born charges with their ground state (8 atoms, 135 k-points, 320-point k-mesh for the density and further k-points of its own for the field's response): 5.6 min on 4 vCPUs (AMD EPYC 9R45).", "pydefect, finite-size charge corrections, 12 runs: 2 to 3 s each on 4 vCPUs, summing to 25 s.", "Its runs, timed or not, include those on the perfect crystal, and any on an element, but not those behind its hull of competing phases."]}}